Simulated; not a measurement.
{"formula": "Y3ScO6", "space_group": "Cmc2_1", "property": "dielectric response", "method": {"name": "r²SCAN perturbation theory, at 0 K", "program": "dft", "known_error": "In our tests against measurements, in r²SCAN, electronic permittivities under 5, in transition metals' compounds, were typically 10% off (4 crystals), and static ones under 20 were 4% off (85, mostly measured at room temperature)."}, "notes": ["The indices and the reflectance, at normal incidence, hold well below the gap and above the vibrations, and the polarisability is by Clausius and Mossotti's relation. A single permittivity is a mean over directions, and the single index and the reflectance follow from the mean electronic permittivity. The principal indices are listed lowest first, and the birefringence is their spread.", "Tensors have x along a and y in the plane of a and b, and a Born tensor is that of the atom at its site's listed position, with a row for each direction of the field. An element's sites are numbered in the structure's order.", "The listed frequencies are harmonic, at Γ and transverse, with each degenerate set given once. Stability away from Γ wasn't calculated.", "The static permittivity is for a cell that keeps its shape, so it leaves out any part from a piezoelectric strain.", "The remaining notes are on the crystal's structure and ground state.", "The gap in r²SCAN is typically 20 to 30% too narrow, by our tests."], "caution": "The crystal's structure or ground state is in some doubt; see the notes after the results.", "structure": {"cell": {"a": 8.909, "b": 10.938, "c": 5.533}, "sites": [["Y", "4a", 0, 0.1028, 0], ["Y", "8b", 0.1998, 0.3874, 0.053], ["Sc", "4a", 0, 0.3388, 0.57], ["O", "4a", 0, 0.2775, 0.2254], ["O", "4a", 0, 0.4825, 0.8346], ["O", "8b", 0.1557, 0.2477, 0.7494], ["O", "8b", 0.1608, 0.0147, 0.2743]], "relaxed_in": "r²SCAN", "starting_structure": "a calculated one from the Alexandria database"}, "values": {"static_permittivity": 15.9, "electronic_permittivity": 4.04, "ionic_permittivity": 11.9, "refractive_index": 2.01, "principal_refractive_indices": [1.988, 1.994, 2.044], "birefringence": 0.056, "reflectance_below_the_gap": 0.112, "electronic_polarisability_Å3_per_formula_unit": 16.2, "static_permittivity_tensor": [[15.4, 0, 0], [0, 14.4, 0], [0, 0, 17.9]], "electronic_permittivity_tensor": [[3.98, 0, 0], [0, 3.95, 0], [0, 0, 4.18]], "born_charges_e": [{"site": "Y1", "mean": 3.72, "tensor": [[3.51, 0, 0], [0, 3.78, -0.04], [0, 0.05, 3.85]]}, {"site": "Y2", "mean": 3.77, "tensor": [[3.9, 0.23, 0.32], [0.17, 3.67, -0.13], [0.16, 0.01, 3.74]]}, {"site": "Sc", "mean": 3.45, "tensor": [[2.93, 0, 0], [0, 3.21, -0.17], [0, 0.01, 4.21]]}, {"site": "O1", "mean": -2.51, "tensor": [[-2.1, 0, 0], [0, -2.4, -0.34], [0, -0.42, -3.04]]}, {"site": "O2", "mean": -2.44, "tensor": [[-2.25, 0, 0], [0, -2.51, -0.2], [0, -0.28, -2.55]]}, {"site": "O3", "mean": -2.41, "tensor": [[-2.39, 0.48, -0.16], [0.54, -2.49, -0.16], [-0.11, -0.15, -2.34]]}, {"site": "O4", "mean": -2.47, "tensor": [[-2.56, -0.07, -0.14], [-0.05, -2.23, -0.14], [-0.05, -0.1, -2.63]]}], "infrared_active_frequencies_cm-1": [112, 120, 132, 136, 155, 161, 165, 200, 202, 204, 227, 236, 242, 245, 273, 277, 286, 296, 304, 309, 316, 325, 336, 350, 353, 359, 377, 406, 419, 421, 422, 432, 443, 460, 472, 497, 510, 521, 541, 564, 574, 605, 629, 651], "permittivity_that_each_adds": [0.51, 0.11, 0.31, 0.49, 0.19, 0.06, 0.01, 0.26, 0.0, 1.04, 0.04, 0.99, 0.45, 0.06, 0.0, 0.0, 0.13, 0.83, 0.07, 1.71, 0.64, 0.22, 0.59, 0.91, 0.41, 0.26, 0.06, 0.05, 0.36, 0.11, 0.06, 0.23, 0.23, 0.0, 0.06, 0.13, 0.03, 0.02, 0.0, 0.09, 0.11, 0.0, 0.0, 0.05], "other_optical_frequencies_cm-1": [84, 129, 171, 190, 221, 245, 280, 328, 375, 383, 422, 531, 603], "highest_polar_longitudinal_frequency_cm-1": 693}, "ground_state": {"method": "r²SCAN", "program": "dft", "energy_above_hull_meV_per_atom": 66, "magnetic_order": "none"}, "notes_on_the_results": {"notes": ["Of the 11.9 that the ions add to the mean permittivity, 1.71 comes from the vibration at 309 cm⁻¹ (kinetic energy 67% O and 28% Y), 1.04 from that at 204 cm⁻¹ (49% O and 48% Y) and 0.99 from that at 236 cm⁻¹ (52% Y, 28% O and 20% Sc). The lowest vibration that adds 0.1 or more is at 112 cm⁻¹ (46% Y, 28% Sc and 25% O), and adds 0.51. The polar vibrations' mean frequency, weighted by what each adds and taken over inverse squares, is 229 cm⁻¹.", "The lowest optical vibration's kinetic energy is 66% Y, 19% O and 15% Sc, and the highest one's 95% O.", "The remaining notes are on the crystal's structure and ground state.", "The crystal lies 66 meV per atom above another structure of this formula, one built by analogy with a form of Ho₃ScO₆, in space group R-3."]}, "run_times": {"this_property": ["r²SCAN DFPT Γ-point phonons, permittivity and Born charges with their ground state (20 atoms, 36 k-points, further k-points of its own for the field's response): 52 s on 16 vCPUs (AMD EPYC)."]}}